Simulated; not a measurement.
{"formula": "Fe5As", "space_group": "Cmmm", "property": "magnetocrystalline anisotropy and orbital moments", "method": {"name": "r²SCAN with spin–orbit coupling, in the projected form, by second variation, summed by tetrahedra", "program": "dft", "known_error": "On 20 ferromagnetic metals in our tests, given their measured structures and orders, it had the measured easy direction for 16 and the anisotropy constant within a factor of two for 10, but another order can reverse its sign. r²SCAN has no unique form for spins that can tilt. On 60 random magnets with small cells, in the DFT code but with smearing, older PAW data and coarser k-meshes, the spin–orbit part in its multicollinear form, which we trust less, differed from the projected form's by a median of 21%, and had the other sign for 6. In the projected form, second variation came within 10% of self-consistent runs for 56 of the 58 of those that had both."}, "notes": ["Spin–orbit coupling is added to the collinear state by second variation. In r²SCAN the spin moments within atomic spheres are Fe1 2.59, Fe2 2.87, Fe3 2.81, As −0.05 μB.", "The anisotropy field is 2K/M, the magnetic hardness is √(K/μ₀M²), and the bound on the energy product is for a coercivity as large as that field.", "The anisotropy is for 0 K, and includes the dipolar energy. We haven't tested the orbital moments against measurements.", "An element's sites are numbered as they come in the structure.", "The remaining notes are on the crystal's structure and ground state.", "r²SCAN puts the magnetic metals Cr, Fe and Co too low in energy beside many of their compounds, so one that has been made can seem unstable, most of all where that element is among its competing phases.", "r²SCAN can give a metal moments that are too large, or that the real one lacks, and can choose the wrong order."], "structure": {"cell": {"a": 3.179, "b": 11.742, "c": 3.953}, "sites": [["Fe", "2a", 0, 0, 0], ["Fe", "4i", 0, 0.3336, 0], ["Fe", "4j", 0, 0.1684, 0.5], ["As", "2c", 0.5, 0, 0.5]], "relaxed_in": "r²SCAN", "starting_structure": "a calculated one from the Alexandria database"}, "values": {"anisotropy_constant_MJ_per_m3": 1.01, "anisotropy_energy_meV_per_magnetic_atom": 0.093, "easy_axis": "a", "hard_axis": "b", "direction_is_clear_of_the_k_point_error": true, "anisotropy_field_T": 1.2, "magnetic_hardness_parameter": 0.53, "bound_on_the_energy_product_kJ_per_m3": 893, "spin_magnetisation_T": 2.12, "orbital_moments_μB": {"spins along a": {"Fe1": 0.07, "Fe2": 0.058, "Fe3": 0.071, "As": 0.002}, "spins along c": {"Fe1": 0.056, "Fe2": 0.055, "Fe3": 0.06, "As": 0.004}}}, "ground_state": {"method": "r²SCAN", "program": "dft", "energy_above_hull_meV_per_atom": 40, "magnetic_order": "ferromagnetic"}, "notes_on_the_results": {"notes": ["The easiest direction is a. Spins along c cost 0.093 meV per magnetic atom more, and along b, the hardest, 0.100. The barrier between the first two is K = 1.01 MJ/m³, to within about 0.07 from the k-points and how they are summed.", "In meV per magnetic atom, the energy along c less that along a is made of +0.076 from spin–orbit coupling in second variation with smearing, +0.012 from removing the smearing and +0.004 from the dipolar fields between the atoms (without a sample's shape). Half the change in each element's spin–orbit energy is Fe +0.088, As −0.012. That splits what two elements cause together equally between them, and would add up to the first part if second order were exact.", "Orbital moments are means over a site's atoms, projected on orthogonalised (Löwdin) atomic orbitals, in second variation, and positive where parallel to the atom's spin.", "The dipolar part is summed over the spin density of the run without spin–orbit coupling. It leaves out each atom's field on itself, taking an atom to be all the points that lie nearest to it.", "In its projected form, r²SCAN sees the spin density only along the direction that is being tested, so a tilt of the spins away from that direction has no exchange field.", "The finest k-mesh has 15,552 points. The directions' energies are summed on it by tetrahedra, which have no smearing but converge more slowly with the k-mesh. The density, the spin and orbital moments and the elements' shares have a Gaussian smearing of 0.1 eV. The PAW data and the cutoff, of 561 eV, are the defaults of the DFT code."]}, "run_times": {"this_property": ["r²SCAN single point (6 atoms, 576 k-points, spin-polarised): 26 s on 4 vCPUs (Intel Xeon).", "NumPy and SciPy, dipolar sum over the spin density: 3 s on 4 vCPUs (Intel Xeon).", "r²SCAN single point with force-theorem magnetic anisotropy, continued from the converged state, 2 runs (6 atoms, 576 k-points, spin-polarised): 4.1 min (4,608-point k-mesh for the non-self-consistent bands) and 9.0 min (15,552-point k-mesh for the non-self-consistent bands) on 4 vCPUs (Intel Xeon).", "Together these used 54 vCPU-minutes."]}}